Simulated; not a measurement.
{"formula": "FeIr3", "space_group": "I4/mmm", "property": "Mössbauer parameters", "of": {"nucleus": "193Ir"}, "method": {"name": "r²SCAN", "program": "dft", "known_error": "These runs use the DFT code's usual PAW data, as the ground state did."}, "notes": ["The hyperfine field rests on the calculated magnetic order, leaves out its orbital and dipolar parts, which can be as large, and isn't given as a value. It has hardly been tested at this nucleus, and may be several times off.", "Spin–orbit coupling is left out, which can move the gradients at and beside Ir. In our tests it moved some heavy elements' by next to nothing, and Bi's in Bi₂Se₃ by over half.", "The gradients are those of the magnetic state, whose order, uneven filling of the orbitals or slight distortion can give a site a gradient or an asymmetry that the structure's symmetry forbids.", "The line was fitted to shifts from −2.26 to +0.26 mm/s, so one outside that range may be further off.", "The remaining notes are on the crystal's structure and ground state.", "r²SCAN puts the magnetic metals Cr, Fe and Co too low in energy beside many of their compounds, so one that has been made can seem unstable, most of all where that element is among its competing phases.", "r²SCAN can give a metal moments that are too large, or that the real one lacks, and can choose the wrong order."], "caution": "The crystal's structure or ground state is in some doubt; see the notes after the results.", "structure": {"cell": {"a": 3.813, "c": 7.587}, "sites": [["Fe", "2a", 0, 0, 0], ["Ir", "2b", 0, 0, 0.5], ["Ir", "4d", 0, 0.5, 0.25]], "relaxed_in": "r²SCAN", "starting_structure": "a calculated one from the Materials Project"}, "values": {"sites": {"Ir1": {"isomer_shift_mm_per_s": 0.3, "quadrupole_splitting_mm_per_s": -1.14, "Vzz_1e21_V_per_m2": -7.39, "asymmetry": 0, "Vzz_axis": "along c", "contact_hyperfine_field_T": null}, "Ir2": {"isomer_shift_mm_per_s": 0.34, "quadrupole_splitting_mm_per_s": 0.54, "Vzz_1e21_V_per_m2": 3.51, "asymmetry": 0, "Vzz_axis": "along c", "contact_hyperfine_field_T": null}}, "mean_isomer_shift_mm_per_s": 0.33}, "ground_state": {"method": "r²SCAN", "program": "dft", "energy_above_hull_meV_per_atom": 16, "magnetic_order": "ferromagnetic"}, "notes_on_the_results": {"notes": ["The parameters are for atoms at rest. Velocities are for the γ ray of 73 keV. The splitting has the sign of eQVzz, for the ground level's tabulated quadrupole moment Q of +751 mb (Stone, IAEA, INDC(NDS)-0833, 2021). A site's number counts its element's sites in the structure's order.", "At Ir1 the calculation gives a contact hyperfine field of −72.6 T, counted as positive along the crystal's net spin moment.", "At Ir2 the calculation gives a contact hyperfine field of −51.8 T, counted as positive along the crystal's net spin moment.", "By Löwdin's projections in the DFT code, Ir1's d orbitals hold 7.92 electrons, and dxy + dx²−y² − (dxz + dyz)/2 − dz² is +0.06, with z along the axis of Vzz; Ir2's d orbitals hold 7.96 electrons, and dxy + dx²−y² − (dxz + dyz)/2 − dz² is −0.02, with z along the axis of Vzz. These counts move charge from anions to cations, so they compare only between sites with like neighbours, and to about 0.03 electron. A positive imbalance makes Vzz more positive, but uneven p orbitals, which aren't counted, often outweigh it.", "The isomer shift is against Ir metal, from the density at the nucleus by a straight line that is fitted to the measured shifts of 7 sites. So few sites make the known error itself unsure, and five of them are complex ions, which we calculated in salts of our own choice.", "The remaining notes are on the crystal's structure and ground state.", "A non-collinear magnetic order, of which none was calculated, is likely to be lower."]}, "run_times": {"this_property": ["r²SCAN single point with electric field gradients (4 atoms, 18,000 k-points, spin-polarised): 58 s on 16 vCPUs (Intel Xeon).", "r²SCAN single point with electric field gradients on a coarser k-mesh as a check (4 atoms, 6,615 k-points, spin-polarised): 3.0 min on 4 vCPUs (Intel Xeon).", "r²SCAN single point (4 atoms, 4,800 k-points, spin-polarised): 99 s on 4 vCPUs (AMD EPYC).", "Together these used 34 vCPU-minutes."]}}